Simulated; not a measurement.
{"formula": "Pd2B", "space_group": "Pnnm", "property": "core-level shift in X-ray photoemission", "of": {"line": "B 1s", "reference": "ZrB₂, in space group 191"}, "method": {"name": "r²SCAN without spin–orbit coupling, with a core electron lifted to the Fermi level on one atom in a supercell of 48 atoms, and the valence electrons relaxed (ΔSCF). Our own script subtracts the reference crystal's result", "program": "VASP 6.6.1", "known_error": "In our tests on 43 lines of metals it missed the measured shifts by 0.3 eV on average, and Pd's and Pt's in intermetallics were about 0.6 too high."}, "notes": ["A positive shift is a higher binding energy than the reference's. The initial-state part is from the level's depth in the ground state, and the screening part is positive where the hole is screened less well than in the reference. Satellites, vibrations and surfaces are left out.", "The level's depth is from the crystal's own cell, and the screening part from two runs of the supercell with the same settings, with the hole and without. There the hole's atom is a species of its own, and the others may have softer PAW files.", "The reference was calculated at its measured structure."], "structure": {"cell": {"a": 4.701, "b": 5.147, "c": 3.145}, "sites": [["Pd", "4g", 0.2547, 0.3437, 0], ["B", "2a", 0, 0, 0]], "relaxed_in": "r²SCAN", "starting_structure": "a measured one from the Crystallography Open Database"}, "values": {"binding_energy_from_the_fermi_level_eV": 188.2, "binding_energy_shift_eV": 0.3, "initial_state_part_eV": 0.72, "screening_part_eV": -0.42, "counted_from": "the Fermi level", "reference_counted_from": "the Fermi level"}, "ground_state": {"method": "r²SCAN", "program": "our DFT code", "energy_above_hull_meV_per_atom": 0, "magnetic_order": "none"}, "run_times": {"this_property": ["VASP, r²SCAN ground state with its core levels, 2 runs: 29 s (3 atoms, 8,379 k-points) and 71 s (6 atoms, 1,152 k-points) on 16 vCPUs (AMD EPYC).", "VASP, r²SCAN ΔSCF core-level binding energy from a ground state and a core-hole run, 2 runs: 9.4 min (48 atoms, 45 k-points) and 12 min (81 atoms, 48 k-points) on 16 vCPUs.", "Together these used 6.3 vCPU-hours.", "Its runs, timed or not, include those on its reference."]}}